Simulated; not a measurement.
{"formula": "BaCu3Rh4O12", "space_group": "Im-3", "property": "relaxed structure and formation energy", "method": {"name": "r²SCAN+U (U = 3 eV on Cu)", "program": "dft", "known_error": "On oxides, oxysalts and halides of mono- and divalent Cu in our tests, each left out of the fit of its elements' energies, it missed measured formation enthalpies by 0.02 eV per atom on average. Its competing phases and elements may have used any of our builds. Put on one zero, their energies agreed within 0.13 meV per atom in nine of ten, but about one magnetic run in fifty ended in another state."}, "notes": ["A learned potential took the relaxation's first steps, and DFT finished it. No distortion of lower symmetry was looked for, except any that an order of spins or orbitals brings, so the crystal may be unstable against one.", "The hull is built from a list of measured and predicted phases of these elements, in the same method. Most of those were relaxed by a learned potential and then loosely by DFT, which in a few left the potential's cell as it was.", "The energies of the metals with a U, and of O₂, F₂ and Cl₂, each have a shift that is fitted to measured formation enthalpies.", "The states at the Fermi level are averaged over about 0.1 eV.", "The formation energy is relative to bcc Ba, Cu's fitted energy, fcc Rh and O₂'s fitted energy.", "Our list of phases has no other structure of this formula, so none was compared.", "The calculation leaves out spin–orbit coupling, which is strong on Rh, and can change or remove the moments, and with them the order and any gap.", "r²SCAN+U can choose the wrong magnetic order, or give one to a crystal that really has none."], "caution": "Some of these results are doubtful; see the notes after them.", "structure": {"cell": {"a": 7.511}, "sites": [["Ba", "2a", 0, 0, 0], ["Cu", "6b", 0, 0.5, 0.5], ["Rh", "8c", 0.25, 0.25, 0.25], ["O", "24g", 0, 0.1813, 0.3142]], "relaxed_in": "r²SCAN+U (U = 3 eV on Cu)", "before_relaxation": {"source": "a calculated one from the Alexandria database", "space_group": "Im-3", "cell": {"a": 7.583}, "sites": [["Ba", "2a", 0, 0, 0], ["Cu", "6b", 0, 0.5, 0.5], ["Rh", "8c", 0.25, 0.25, 0.25], ["O", "24g", 0, 0.1741, 0.3187]]}}, "values": {"formation_energy_eV_per_atom": -1.151, "energy_above_hull_meV_per_atom": 56, "band_gap_eV": 0.0, "states_at_fermi_level_per_eV_per_atom": 0.33, "unenhanced_sommerfeld_coefficient_mJ_per_K2_per_mol_of_atoms": 0.78, "density_g_per_cm3": 7.3, "volume_Å3_per_atom": 10.59, "magnetic_order": "ferromagnetic", "kind_of_order_is_decided_in_this_method": true, "net_moment_μB_per_formula_unit": 7.0, "dimensions_of_bonding": 3, "is_polar": false, "nearest_neighbours_Å": {"Cu–O": 1.95, "Rh–O": 2.01, "Ba–O": 2.72}, "neighbours": {"Ba": "12 O at 2.72 Å [BaO₁₂ icosahedron]", "Cu": "8 O (4 at 1.95 and 4 at 2.77 Å) [CuO₄ square]", "Rh": "6 O at 2.01 Å [RhO₆ octahedron]", "O": "2 Cu at 1.95 and 2.77 Å, 2 Rh at 2.01 Å and 1 Ba at 2.72 Å"}, "shortest_distances_of_other_pairs_Å": {"Ba–Rh": 3.25, "Cu–Rh": 3.25, "Ba–Cu": 3.76, "Cu–Cu": 3.76, "Rh–Rh": 3.76}, "lowest_mixture_of_other_formulas": [{"formula": "RhO2", "space_group": "P4_2/mnm", "share_of_atoms": 0.45, "formation_energy_eV_per_atom": -1.055, "structure_is_from": "the Materials Project"}, {"formula": "CuO", "space_group": "C2/c", "share_of_atoms": 0.3, "formation_energy_eV_per_atom": -0.813, "structure_is_from": "the Materials Project"}, {"formula": "BaRhO3", "space_group": "Pnma", "share_of_atoms": 0.25, "formation_energy_eV_per_atom": -1.953, "structure_is_from": "our own calculations"}], "energy_above_that_mixture_meV_per_atom": 56}, "notes_on_the_results": {"notes": ["Through its 12 O, Ba shares faces with 8 Rh, edges with 6 Cu, and corners with 12 Cu. Through its 8 O, Cu shares edges with 2 Ba, 4 Cu and 8 Rh, and corners with 4 Ba. Through its 6 O, Rh shares faces with 2 Ba, edges with 6 Cu, and corners with 6 Rh (Rh–O–Rh 139°).", "The Rh ions lie on a symmetry axis and, by a rough count from the net moment, may have their d level partly filled, and no run started from a Jahn–Teller distortion that alternates from ion to ion. So r²SCAN+U could have missed a gap that needs such a distortion, or an order of the orbitals or charges.", "Occupations of the d shells' natural orbitals, out of 1 for each spin, with U = 3 eV on Cu: Cu, majority 1.00, 0.99 × 4 and minority 0.99 × 3, 0.98, 0.40.", "The electrons with a U may settle in several states, and this is the lowest that a search found in this cell.", "The crystal comes out as a metal with its U, which suits insulators: a U favours moments, and an order of charges or orbitals that would open a gap can be missed."]}, "run_times": {"relaxation_and_ground_state": ["The learned potential PET-MAD, first guess at the structure, which DFT may not use (20 atoms): 12 s on 4 vCPUs (AMD EPYC).", "r²SCAN+U single point, 9 runs (20 atoms): from 13 s (5×5×5 k-mesh, light settings) to 45 s (128 k-points, spin-polarised, light settings) on 4 vCPUs (Intel Xeon), summing to 3.9 min.", "r²SCAN+U single point, 7 runs (spin-polarised): from 15 s (20 atoms, 8×8×8 k-mesh) to 66 s (20 atoms, 500 k-points) on 16 vCPUs, summing to 4.5 min.", "r²SCAN+U search for the lowest filling of the orbitals, 2 runs (20 atoms, 3×3×3 k-mesh, spin-polarised, light settings): 31 s to 4.1 min each on 4 vCPUs (Intel Xeon).", "r²SCAN+U relaxation, 4 runs (20 atoms): from 21 s (6×6×6 k-mesh, 7 steps) to 63 s (6×6×6 k-mesh, spin-polarised, 5 steps) on 16 vCPUs, summing to 2.6 min.", "r²SCAN+U single point, 2 runs (20 atoms, 5×5×5 k-mesh, spin-polarised, light settings): 40 to 51 s each on 16 vCPUs (Intel Xeon).", "r²SCAN+U single point with band energies, 3 runs (20 atoms, 8×8×8 k-mesh, spin-polarised): from 17 s (bands at 19 k-points) to 45 s (bands at 34 k-points) on 16 vCPUs (Intel Xeon), summing to 1.8 min.", "Together these used 3.3 vCPU-hours."]}}